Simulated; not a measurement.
{"formula": "TmIrGe", "space_group": "Pnma", "property": "orbital make-up of the electronic states", "method": {"name": "r²SCAN, with Löwdin's projections of the states", "program": "our DFT code", "known_error": "In our tests on 61 crystals, our DFT code and VASP agreed within 0.05 eV on a centre and 1 point on a share nine times in ten, but another choice of orbitals often changes a share by 10 to 60% of itself, and typically moves a centre by 0.1 eV, or by 0.3 for an early metal's d and 0.7 for a metal's p."}, "notes": ["Our DFT code projects the states on free atoms' orbitals, made orthogonal by Löwdin's method, and our own script averages over energy, so counts and shares are approximate.", "A shell's centre is the mean energy of the middle 80% of its filled states, over all its element's atoms, and its marks are the means around their 10% and 90% points. Its count includes its share of the bonds, so a formally empty shell has one too.", "Energies are from the Fermi level, and states are counted down to −12 eV, or −17 for Tm 5d, Ge 4s and Ge 4p. A shell may have gaps between its marks, so its centre is a mean and needn't be a level. Weight in a distant band can pull a mark far out, and the centre too.", "Densities of states are of both spins, and are converged to about 5%, except beside narrow peaks and in dips. Those at the Fermi level are averaged over about 0.1 eV, so beside a steep edge they take in its tail.", "The rest of the states lies in shells that aren't named, such as most elements' outer s, or in no orbital, as between the atoms. Most metals' empty p shells aren't projected on, so their neighbours' counts and shares take in part of that weight.", "The d shell of Tm is wide enough to take in part of the neighbours' states, so its weight in the filled states and at the Fermi level can be too high.", "These states are calculated without spin–orbit coupling, which would split Ir 5d.", "The remaining notes are on the crystal's structure and ground state.", "Tm is calculated as trivalent, with its 4f electrons held in the core, so their moment and levels are left out. Its PAW file is pslibrary's, regenerated with an added f projector that was set by agreement with VASP.", "The ground state's values with spin–orbit coupling are our DFT code's without it, plus the changes that VASP finds in r²SCAN, since our DFT code can't add it with our PAW files that hold 4f electrons in the core."], "structure": {"cell": {"a": 6.751, "b": 4.244, "c": 7.546}, "sites": [["Tm", "4c", 0.0071, 0.25, 0.192], ["Ir", "4c", 0.1608, 0.25, 0.5631], ["Ge", "4c", 0.2899, 0.25, 0.887]], "relaxed_in": "r²SCAN", "starting_structure": "a calculated one from the Materials Project"}, "values": {"filled_shells": {"Tm 5d": {"electrons_per_atom": 2.2, "centre_eV": -2.92, "lower_mark_eV": -8.0, "upper_mark_eV": -0.6}, "Ir 5d": {"electrons_per_atom": 8.0, "centre_eV": -3.0, "lower_mark_eV": -5.0, "upper_mark_eV": -1.3}, "Ge 4s": {"electrons_per_atom": 1.3, "centre_eV": -9.6, "lower_mark_eV": -10.7, "upper_mark_eV": -4.8}, "Ge 4p": {"electrons_per_atom": 2.9, "centre_eV": -3.77, "lower_mark_eV": -5.9, "upper_mark_eV": -0.8}}, "states_at_the_fermi_level_per_eV_per_atom": 0.29, "mean_states_per_eV_per_atom_in_ranges_from_the_fermi_level": {"−1.5 to 0 eV": 0.55, "−0.3 to 0 eV": 0.32, "0 to 0.3 eV": 0.28, "0 to 1.5 eV": 0.42}, "shares_at_the_fermi_level_percent": {"Tm 5d": 36, "Ir 5d": 32, "Ge 4p": 21, "Ge 4s": 3, "the rest": 8}, "states_at_the_fermi_level_per_eV_per_atom_of_its_element": {"Tm 5d": 0.31, "Ir 5d": 0.28, "Ge 4s": 0.025, "Ge 4p": 0.19}}, "ground_state": {"method": "r²SCAN", "program": "our DFT code", "energy_above_hull_meV_per_atom": 0, "magnetic_order_without_4f_moments": "none"}, "notes_on_the_results": {"notes": ["Within 1.5 eV of the Fermi level the density of states, per eV and atom and averaged over about 0.1 eV, is highest (0.79) at −0.90 eV. Within 1.5 eV of the Fermi level it is lowest (0.27) at +0.25 eV."]}, "run_times": {"this_property": ["Our DFT code, r²SCAN single point with density of states (12 atoms, 270 k-points, 1,440-point k-mesh for the density of states): 39 s on 16 vCPUs (AMD EPYC)."]}}